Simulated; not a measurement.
{"formula": "CsPuO4", "space_group": "P2_1/c", "property": "magnetic ground state among collinear orders", "method": {"name": "r²SCAN", "program": "dft", "known_error": "On compounds of Ce, Yb and the actinides in our tests, it told rightly whether a magnet has a net moment or is an antiferromagnet in 29 of 41, and gave moments to 30 of 43 that have no magnetic order."}, "notes": ["The moments are spins alone, and a site's is that within a sphere whose radius is about 0.4 of its atom's shortest bond.", "A label such as Pu1 counts that element's sites, in the structure's order.", "The values with spin–orbit coupling rest on a further run, with no atom moved and the spins started along c. All the others leave it out. A small change in an actinide's spin doesn't show that the coupling matters little.", "A partly filled 5f shell has several states in r²SCAN, and a calculation can end in one that is up to 0.1 eV per atom above the lowest, with another gap and another ranking of the magnetic orders.", "The moments on plutonium are the spins alone, without the orbital moment, which opposes the spin and is usually as large or larger. The real moments on plutonium, and their order, may be quite different, or they may vanish.", "r²SCAN puts the filled 5f levels of plutonium too high and the empty ones too low, so the real gap may be much wider than r²SCAN's, as it was by 1.5 to 2 eV in our tests of three dioxides.", "With spin–orbit coupling a gap in r²SCAN is usually too narrow, so it needn't be nearer the real one than the gap without."], "caution": "Some of these results are doubtful; see the notes after them.", "values": {"magnetic_order": "ferrimagnetic", "kind_of_order_is_decided_in_this_method": true, "net_moment_μB_per_formula_unit": 0.0, "site_moments_μB": {"Pu1": 0.97, "Pu2": -0.96, "O1": 0.04, "O2": -0.04, "O3": -0.04, "O4": 0.04}, "with_spin_orbit": {"sizes_of_spin_moments_μB": {"Pu": 0.9}}, "without_it_on_the_same_k_points": {"sizes_of_spin_moments_μB": {"Pu": 0.96}}, "list_of_orders": [{"order": "spins opposed in all of the Pu1–Pu2 pairs at 4.13 Å, all at 4.17 Å and all of the Pu1–Pu1 pairs at 6.44 Å", "energy_meV_per_magnetic_atom": -8.6}, {"order": "the ground state's order (spins opposed in all of the Pu1–Pu2 pairs at 4.13 Å, all at 4.17 Å and none of the Pu1–Pu1 pairs at 6.44 Å)", "energy_meV_per_magnetic_atom": -8.6}, {"order": "spins opposed in half of the Pu1–Pu2 pairs at 4.13 Å, all at 4.17 Å and all of the Pu1–Pu1 pairs at 6.44 Å", "energy_meV_per_magnetic_atom": -6.6}, {"order": "parallel spins", "energy_meV_per_magnetic_atom": 0}]}, "structure": {"cell": {"a": 6.438, "b": 8.266, "c": 8.336, "beta": 91.25}, "sites": [["Cs", "4e", 0.4791, 0.2173, 0.2459], ["Pu", "2a", 0, 0, 0], ["Pu", "2c", 0, 0, 0.5], ["O", "4e", 0.0694, 0.5131, 0.2263], ["O", "4e", 0.0865, 0.2242, 0.0032], ["O", "4e", 0.2671, 0.5587, 0.5401], ["O", "4e", 0.2684, 0.5434, 0.9559]], "relaxed_in": "r²SCAN", "starting_structure": "a guess, made by putting other elements into another crystal's structure, and relaxing or resizing it with learned potentials"}, "ground_state": {"method": "r²SCAN", "program": "dft", "energy_above_hull_meV_per_atom": 0}, "notes_on_the_results": {"notes": ["By their coarse meshes of k-points, the list's energies can be several meV off.", "Its opposed Pu moments are equal, as in an antiferromagnet, and it counts as ferrimagnetic only because no symmetry relates their sites. Spins are opposed in all of the Pu1–Pu2 pairs at 4.13 Å and in all at 4.17 Å. The pairs that O bridges at over 140° are Pu–O–Pu at 4.13 Å (150°) and 4.17 Å (155°), all opposed.", "This is the lowest state found from 22 collinear starts. The list's distances and energies, per Pu, are from rougher runs with fewer k-points, on the structure relaxed from parallel spins. With the full k-points, and relaxed only where that promised a gain, this state lies 8.6 meV per Pu below parallel spins. Relaxing this order promised next to no gain, so its structure is the one to which the parallel start relaxed. The list leaves out further states, from −6.6 up."]}}